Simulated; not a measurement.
{"series": "A molecule breaks one of a surface atom's bonds (the etchant: HF; the surface: amorphous Si₃N₄ with 4.3 NH₂ and 4.3 NH per nm²; the site: 3; the bond: to *N (a back bond); the atom's end groups: F₂; the atom's bonds to the solid: 2; the earlier steps: 1 × HF)", "what_changes": "the proton's relay", "about": "These values are gathered from the members' own records, and the series may have further members that aren't given here. A pair of members is compared in the methods that have both. The methods disagree on it if two put it in opposite orders, each by more than any stated margin, and it's otherwise too close to tell if one is within that margin. Signs are counted likewise. A percentage is null where the mean size is within the margin. Agreement between methods doesn't show that they're right.", "quantities": [{"quantity": "the barrier from the lowest earlier minimum on the surface to the saddle, in eV"}, {"quantity": "the largest rise on the whole way from the reactants to the products, any desorption included, in eV"}, {"quantity": "the saddle's energy from the gas, in eV"}, {"quantity": "the adsorption energy, in eV", "methods_and_checks": [{"for": ["HF", "H₂O", "none"], "about": "Plane-wave PAW DFT on slabs in VASP 6.6.1, with no zero-point terms. A learned potential proposed the structures, r²SCAN+rVV10 converged them, and any other method is a single point on those. Where 17 saddles from the same search were set against experiments, mostly for small molecules on silicon and metals, r²SCAN+rVV10's energy from the gas was off by 0.38 eV on average (70% of their mean size), and too low in 16. Against seven measured activation energies of eliminations from silanes, halodisilanes and germanes in the gas, r²SCAN+rVV10 with zero-point terms was off by 0.18 eV on average (8%), and missed our mark on the changes between like reactions (0.28 eV off, or about 100% of their mean size). On those molecules ωB97M-V (7%) and CCSD(T) (5%) met our marks. The highest step of one atom's removal didn't predict the measured activation energies of eight whole etches of Si and SiO₂, and missed our mark. Three of those, all by halogens or their atoms, had a stage for which no path to a stable product was found, and the other five were off by 0.8 eV on average (about 80%). These checks, and any counts of repeated searches, are from calculations in our DFT code, another code. The quickest 26 of 28 steps that were searched afresh in both codes had the same sort of outcome, though in one a search found only a part of the path. Their r²SCAN+rVV10 barriers and other energies differed by a mean 0.018 eV (under 2%), and by at most 0.05 eV but for two reaction energies (0.13 and 0.28 eV), whose searches probably found different products. The other 2 weren't compared. RPBE has no dispersion term, so can put a state that dispersion binds, as it does a large adsorbed molecule, far too high. The methods' agreement is therefore also counted without it. A value “on a cluster” is a hybrid's on the slab, corrected to the named method on a cluster that is cut from it, and so isn't independent of that hybrid's."}, {"for": ["NH₃", "a group of the surface"], "about": "Plane-wave PAW DFT on slabs in VASP 6.6.1, with no zero-point terms. A learned potential proposed the structures, r²SCAN+rVV10 converged them, and any other method is a single point on those. Where 17 saddles from the same search were set against experiments, mostly for small molecules on silicon and metals, r²SCAN+rVV10's energy from the gas was off by 0.38 eV on average (70% of their mean size), and too low in 16. Against seven measured activation energies of eliminations from silanes, halodisilanes and germanes in the gas, r²SCAN+rVV10 with zero-point terms was off by 0.18 eV on average (8%), and missed our mark on the changes between like reactions (0.28 eV off, or about 100% of their mean size). On those molecules ωB97M-V (7%) and CCSD(T) (5%) met our marks. The highest step of one atom's removal didn't predict the measured activation energies of eight whole etches of Si and SiO₂, and missed our mark. Three of those, all by halogens or their atoms, had a stage for which no path to a stable product was found, and the other five were off by 0.8 eV on average (about 80%). These checks, and any counts of repeated searches, are from calculations in our DFT code, another code. The quickest 26 of 28 steps that were searched afresh in both codes had the same sort of outcome, though in one a search found only a part of the path. Their r²SCAN+rVV10 barriers and other energies differed by a mean 0.018 eV (under 2%), and by at most 0.05 eV but for two reaction energies (0.13 and 0.28 eV), whose searches probably found different products. The other 2 weren't compared. RPBE has no dispersion term, so can put a state that dispersion binds, as it does a large adsorbed molecule, far too high. The methods' agreement is therefore also counted without it."}], "members": [{"member": "HF", "note": "Its own record lists a doubt. In its adsorbed complex a proton is shared or has passed to a base.", "r²SCAN+rVV10": -1.69, "HSE06-D3(BJ)": -1.55, "rev-vdW-DF2": -1.61, "RPBE": -0.89, "ωB97M-V on a cluster": -1.47}, {"member": "H₂O", "note": "Its own record lists a doubt. In its adsorbed complex a proton is shared or has passed to a base.", "r²SCAN+rVV10": -1.33, "HSE06-D3(BJ)": -1.2, "rev-vdW-DF2": -1.23, "RPBE": -0.49, "ωB97M-V on a cluster": -1.09}, {"member": "NH₃", "note": "Its own record lists a doubt. In its adsorbed complex a proton is shared or has passed to a base.", "r²SCAN+rVV10": -1.35, "HSE06-D3(BJ)": -1.28, "rev-vdW-DF2": -1.28, "RPBE": -0.5}, {"member": "a group of the surface", "note": "Its own record lists a doubt. In its adsorbed complex a proton is shared or has passed to a base.", "r²SCAN+rVV10": -0.74, "HSE06-D3(BJ)": -0.66, "rev-vdW-DF2": -0.71, "RPBE": -0.36}, {"member": "none", "note": "Its own record lists a doubt. In its adsorbed complex a proton is shared or has passed to a base.", "r²SCAN+rVV10": -0.74, "CCSD(T) on a cluster": -0.49, "HSE06-D3(BJ)": -0.66, "rev-vdW-DF2": -0.72, "RPBE": -0.36, "ωB97M-V on a cluster": -0.56}], "agreement": {"margin": 0.03, "all methods but RPBE and ωB97M-V on a cluster and CCSD(T) on a cluster": {"on_each_member's_sign": {"agree": 5, "disagree": 0}, "on_each_pair's_order": {"agree": 8, "disagree": 0, "too_close_to_tell": 2}}, "all methods": {"on_each_member's_sign": {"agree": 5, "disagree": 0}, "on_each_pair's_order": {"agree": 8, "disagree": 0, "too_close_to_tell": 2}}, "HSE06-D3(BJ) against r²SCAN+rVV10": {"on_each_member's_sign": {"agree": 5, "disagree": 0}, "on_each_pair's_order": {"agree": 8, "disagree": 0, "too_close_to_tell": 2}, "mean_difference": 0.1, "mean_absolute_difference_as_percent_of_the_mean_size": 8.5, "mean_absolute_difference_in_changes_between_members_as_percent_of_their_mean_size": 7.6}, "rev-vdW-DF2 against r²SCAN+rVV10": {"on_each_member's_sign": {"agree": 5, "disagree": 0}, "on_each_pair's_order": {"agree": 8, "disagree": 0, "too_close_to_tell": 2}, "mean_difference": 0.06, "mean_absolute_difference_as_percent_of_the_mean_size": 5.1, "mean_absolute_difference_in_changes_between_members_as_percent_of_their_mean_size": 8.4}, "RPBE against r²SCAN+rVV10": {"on_each_member's_sign": {"agree": 5, "disagree": 0}, "on_each_pair's_order": {"agree": 8, "disagree": 0, "too_close_to_tell": 2}, "mean_difference": 0.65, "mean_absolute_difference_as_percent_of_the_mean_size": 55.6, "mean_absolute_difference_in_changes_between_members_as_percent_of_their_mean_size": 55.8}, "ωB97M-V on a cluster against r²SCAN+rVV10": {"on_each_member's_sign": {"agree": 3, "disagree": 0}, "on_each_pair's_order": {"agree": 3, "disagree": 0}, "mean_difference": 0.213, "mean_absolute_difference_as_percent_of_the_mean_size": 17.0, "mean_absolute_difference_in_changes_between_members_as_percent_of_their_mean_size": 6.3}}}, {"quantity": "the reaction energy, in eV", "methods_and_checks": [{"for": ["HF", "H₂O", "none"], "about": "Plane-wave PAW DFT on slabs in VASP 6.6.1, with no zero-point terms. A learned potential proposed the structures, r²SCAN+rVV10 converged them, and any other method is a single point on those. Where 17 saddles from the same search were set against experiments, mostly for small molecules on silicon and metals, r²SCAN+rVV10's energy from the gas was off by 0.38 eV on average (70% of their mean size), and too low in 16. Against seven measured activation energies of eliminations from silanes, halodisilanes and germanes in the gas, r²SCAN+rVV10 with zero-point terms was off by 0.18 eV on average (8%), and missed our mark on the changes between like reactions (0.28 eV off, or about 100% of their mean size). On those molecules ωB97M-V (7%) and CCSD(T) (5%) met our marks. The highest step of one atom's removal didn't predict the measured activation energies of eight whole etches of Si and SiO₂, and missed our mark. Three of those, all by halogens or their atoms, had a stage for which no path to a stable product was found, and the other five were off by 0.8 eV on average (about 80%). These checks, and any counts of repeated searches, are from calculations in our DFT code, another code. The quickest 26 of 28 steps that were searched afresh in both codes had the same sort of outcome, though in one a search found only a part of the path. Their r²SCAN+rVV10 barriers and other energies differed by a mean 0.018 eV (under 2%), and by at most 0.05 eV but for two reaction energies (0.13 and 0.28 eV), whose searches probably found different products. The other 2 weren't compared. RPBE has no dispersion term, so can put a state that dispersion binds, as it does a large adsorbed molecule, far too high. The methods' agreement is therefore also counted without it. A value “on a cluster” is a hybrid's on the slab, corrected to the named method on a cluster that is cut from it, and so isn't independent of that hybrid's. A relay comes back unchanged, so it can't change this energy. Any differences here only show which forms of the surface and the product each case's search found."}, {"for": ["NH₃", "a group of the surface"], "about": "Plane-wave PAW DFT on slabs in VASP 6.6.1, with no zero-point terms. A learned potential proposed the structures, r²SCAN+rVV10 converged them, and any other method is a single point on those. Where 17 saddles from the same search were set against experiments, mostly for small molecules on silicon and metals, r²SCAN+rVV10's energy from the gas was off by 0.38 eV on average (70% of their mean size), and too low in 16. Against seven measured activation energies of eliminations from silanes, halodisilanes and germanes in the gas, r²SCAN+rVV10 with zero-point terms was off by 0.18 eV on average (8%), and missed our mark on the changes between like reactions (0.28 eV off, or about 100% of their mean size). On those molecules ωB97M-V (7%) and CCSD(T) (5%) met our marks. The highest step of one atom's removal didn't predict the measured activation energies of eight whole etches of Si and SiO₂, and missed our mark. Three of those, all by halogens or their atoms, had a stage for which no path to a stable product was found, and the other five were off by 0.8 eV on average (about 80%). These checks, and any counts of repeated searches, are from calculations in our DFT code, another code. The quickest 26 of 28 steps that were searched afresh in both codes had the same sort of outcome, though in one a search found only a part of the path. Their r²SCAN+rVV10 barriers and other energies differed by a mean 0.018 eV (under 2%), and by at most 0.05 eV but for two reaction energies (0.13 and 0.28 eV), whose searches probably found different products. The other 2 weren't compared. RPBE has no dispersion term, so can put a state that dispersion binds, as it does a large adsorbed molecule, far too high. The methods' agreement is therefore also counted without it. A relay comes back unchanged, so it can't change this energy. Any differences here only show which forms of the surface and the product each case's search found."}], "members": [{"member": "HF", "note": "Its own record lists a doubt. In its adsorbed complex a proton is shared or has passed to a base. It's to the lowest product found, which is at another bond or site than the path. The path's own is -0.26 eV in r²SCAN+rVV10.", "r²SCAN+rVV10": -1.44, "HSE06-D3(BJ)": -1.26, "rev-vdW-DF2": -1.25, "RPBE": -1.15}, {"member": "H₂O", "note": "Its own record lists a doubt. In its adsorbed complex a proton is shared or has passed to a base. It's to the lowest product found, which is at another bond or site than the path. The path's own is -0.26 eV in r²SCAN+rVV10.", "r²SCAN+rVV10": -1.44, "HSE06-D3(BJ)": -1.26, "rev-vdW-DF2": -1.25, "RPBE": -1.15}, {"member": "NH₃", "note": "Its own record lists a doubt. In its adsorbed complex a proton is shared or has passed to a base.", "r²SCAN+rVV10": -1.45, "HSE06-D3(BJ)": -1.29, "rev-vdW-DF2": -1.26, "RPBE": -1.1}, {"member": "a group of the surface", "note": "Its own record lists a doubt. In its adsorbed complex a proton is shared or has passed to a base. It's to the lowest product found, which is at another bond or site than the path. The path's own is -0.26 eV in r²SCAN+rVV10. The lowest product also has Si63–N100 formed, which its energy includes.", "r²SCAN+rVV10": -1.43, "HSE06-D3(BJ)": -1.28, "rev-vdW-DF2": -1.27, "RPBE": -1.12}, {"member": "none", "note": "Its own record lists a doubt. In its adsorbed complex a proton is shared or has passed to a base. It's to the lowest product found, which is at another bond or site than the path. The path's own is -0.22 eV in r²SCAN+rVV10. The lowest product also has Si63–N100 formed, which its energy includes.", "r²SCAN+rVV10": -1.43, "HSE06-D3(BJ)": -1.28, "rev-vdW-DF2": -1.27, "RPBE": -1.12}], "agreement": {"margin": 0.03, "all methods but RPBE": {"on_each_member's_sign": {"agree": 5, "disagree": 0}, "on_each_pair's_order": {"agree": 0, "disagree": 0, "too_close_to_tell": 10}}, "all methods": {"on_each_member's_sign": {"agree": 5, "disagree": 0}, "on_each_pair's_order": {"agree": 0, "disagree": 0, "too_close_to_tell": 10}}, "HSE06-D3(BJ) against r²SCAN+rVV10": {"on_each_member's_sign": {"agree": 5, "disagree": 0}, "on_each_pair's_order": {"agree": 0, "disagree": 0, "too_close_to_tell": 10}, "mean_difference": 0.164, "mean_absolute_difference_as_percent_of_the_mean_size": 11.4, "mean_absolute_difference_in_changes_between_members_as_percent_of_their_mean_size": null}, "rev-vdW-DF2 against r²SCAN+rVV10": {"on_each_member's_sign": {"agree": 5, "disagree": 0}, "on_each_pair's_order": {"agree": 0, "disagree": 0, "too_close_to_tell": 10}, "mean_difference": 0.178, "mean_absolute_difference_as_percent_of_the_mean_size": 12.4, "mean_absolute_difference_in_changes_between_members_as_percent_of_their_mean_size": null}, "RPBE against r²SCAN+rVV10": {"on_each_member's_sign": {"agree": 5, "disagree": 0}, "on_each_pair's_order": {"agree": 0, "disagree": 0, "too_close_to_tell": 10}, "mean_difference": 0.31, "mean_absolute_difference_as_percent_of_the_mean_size": 21.6, "mean_absolute_difference_in_changes_between_members_as_percent_of_their_mean_size": null}}}]}